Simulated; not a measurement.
{"material": "amorphous Si₇₀B₁₅La₁₅ oxide", "family": "silicate glasses and oxynitrides", "design": {"base": "Si", "second": "B", "second_percent": 15, "third": "La", "third_percent": 15, "fourth": null, "fourth_percent": 0, "nitrogen": 0}, "nominal_atomic_percent": {"B": 5.26, "La": 5.26, "O": 64.91, "Si": 24.56}, "method": "The learned potential PET-MAD-S 1.6 cooled 6 melts of about 98 atoms (starting temperature 4100 to 4400 K) at 110 to 120 K/ps, with its pressure corrected to DFT's, to 45% of their starting temperature, and then to 300 K in a few ps. r²SCAN+rVV10 then relaxed each glass's atoms and volume at 0 K. Springs kept the hot anions from pairing. So fast a quench leaves more disorder than a real glass has, and the composition may really crystallise or unmix. VASP then calculated the cells in r²SCAN+rVV10 at one k-point, without spin. A cell counts as relaxed if no force is over 0.15 eV/Å. A learned potential proposes how the ions follow a strain or a field, and directions in which it slides are pinned. That can leave one cell's modulus a fifth too high. The moduli are Voigt's averages, an upper bound. Neighbours are counted within 1.32 times the cation's usual distance to its three nearest anions, and their means are over the cations. The mean bond length averages each kind of bond's median. The formation energy is from the elements' crystals and molecules, whose runs had their own cutoff and k-meshes, with no correction. ε∞ and the Born charges are plain r²SCAN's. The spectrum is VASP's r²SCAN+U, with a U of 3 eV on La's 4f shell, in Dudarev's form. It is of independent electrons on a 2×2×2 mesh, with the empty bands raised by HSE06's shift from r²SCAN+U's levels. Tauc's line is fitted where α is 30,000 to 200,000 per cm, and no gap is given where it ends well below the cells' lowest transitions. The index is at 633 nm, from ε∞ in a finite field, with that spectrum's dispersion.", "check_against_measurements": {"summary": "Against measurements on dense films and bulk glasses of oxides and oxynitrides, this method's mean error, and its root-mean-square error in a change, were: density 1% low and 5% (45 cases); Young's modulus 18% low and 21% (29 cases); index 1% high and 3% (34 cases); dielectric constant κ 3% low and 37% (76 cases); Tauc gap 13% low and 23% (31 cases, and 1 with no value). Over amorphous materials of all sorts, they were 1% high and 2% for 50 bond lengths, and 1% high and 13% for 53 coordination numbers. No formation energy or thermal conductivity was compared. Those cases had no U on La, so the Tauc gap and the index with it haven't been compared with measurements.", "properties": {"density": {"bar": "met", "least_change_taken_as_resolved": "12%"}, "Young's modulus": {"bar": "missed, with an error in a change of 21% (23% among films), against a bar of 11% and 64% for predicting no change", "least_change_taken_as_resolved": "26%"}, "refractive index": {"bar": "missed, with an error in a change of 4.1% among films, against a bar of 3.5% and 19% for predicting no change", "least_change_taken_as_resolved": "7%"}, "dielectric constant κ": {"bar": "missed, with an error in a change of 37% (45% among films), against a bar of 15% and 90% for predicting no change", "least_change_taken_as_resolved": "57%"}, "Tauc gap": {"bar": "missed, with an error in a change of 23%, against a bar of 9% and 39% for predicting no change", "least_change_taken_as_resolved": "26%"}, "mean bond length": {"bar": "missed, with an error in a change of 2.7% among films, against a bar of 2% and 22% for predicting no change", "least_change_taken_as_resolved": "4%"}, "mean coordination number": {"bar": "missed, with an error in a change of 13% (15% among films), against a bar of 10% and 69% for predicting no change", "least_change_taken_as_resolved": "17%"}}}, "caution": "Some of these results are doubtful; see the notes after them.", "density_g_per_cm3": {"mean": 2.971, "standard_error": 0.041, "cells": 6}, "youngs_modulus_gpa": {"mean": 67.886, "standard_error": 4.373, "cells": 6}, "refractive_index": {"mean": 1.583, "standard_error": 0.012, "cells": 4}, "static_dielectric_constant": {"mean": 6.305, "standard_error": 0.377, "cells": 4}, "tauc_gap_ev": {"mean": 6.778, "standard_error": 0.078, "cells": 4}, "mean_coordination": {"mean": 4.271, "standard_error": 0.039, "cells": 6}, "mean_bond_length_angstrom": {"mean": 1.797, "standard_error": 0.007, "cells": 6}, "formation_energy_ev_per_atom": {"mean": -3.036, "standard_error": 0.001, "cells": 6}, "reuss_lower_bound_on_youngs_modulus_gpa": 61.234, "neighbours": {"B": {"O": {"number": 3.065, "median_distance_angstrom": 1.374}}, "La": {"O": {"number": 6.677, "median_distance_angstrom": 2.483}}, "O": {"B": {"number": 0.248, "median_distance_angstrom": 1.374}, "La": {"number": 0.54, "median_distance_angstrom": 2.483}, "Si": {"number": 1.52, "median_distance_angstrom": 1.623}}, "Si": {"O": {"number": 4.014, "median_distance_angstrom": 1.623}}}, "spectrum": {"note": "Near and below the gap it includes the defect states that so fast a quench leaves.", "photon_energy_ev": [5.8, 6.3, 6.8, 7.3, 7.8, 8.3, 8.8, 9.3, 9.8], "epsilon_2": [0.0, 0.004, 0.036, 0.126, 0.329, 0.723, 1.194, 1.377, 1.679]}, "notes_on_the_results": {"known_limit": "Over the 6 cells of amorphous Si₇₀B₁₅La₁₅ oxide, 2 of the 31 B atoms have only two neighbours. The learned potential's fast quench often leaves such atoms, so boron's coordination here, and the properties that depend on it, needn't be a real glass's.", "remarks": ["HSE06's highest filled and lowest empty levels at Γ, which may be a defect's, lie 5.95, 6.25, 6.03, 5.85 eV apart in the cells. It puts the six levels on each side of the gap 1.22 eV further apart, on average, than r²SCAN+U does.", "Tauc's line is fitted to the cells' mean r²SCAN+U spectrum of independent electrons, raised by that much, where α is 30,000 to 200,000 cm⁻¹. α first reaches 10,000 cm⁻¹ at 7.00 eV and 100,000 cm⁻¹ at 8.00 eV.", "The cells' own indices are 1.561, 1.577, 1.577, 1.616, and those cells' mean density is 2.993 g/cm³."]}, "run_times": ["melt and quench on the learned potential PET-MAD-S 1.6 (with VASP's single points, to correct its pressure), 6 runs (97 to 102 atoms): 3,714 to 5,139 s each on 4 vCPUs (AMD EPYC, Intel Xeon).", "r²SCAN+rVV10 relaxation in VASP, 6 runs (97 to 102 atoms): 290 to 1,336 s each on 16 vCPUs (AMD EPYC, Intel Xeon).", "r²SCAN response to a field in VASP, 4 runs (97 atoms): 1,039 to 1,131 s each on 16 vCPUs (Intel Xeon).", "r²SCAN response to a field in VASP (again, by damped steps, as the Born charges had missed their sum rule), 2 runs (97 atoms): 2,833 to 3,652 s each on 16 vCPUs (AMD EPYC).", "r²SCAN+rVV10 force constants in VASP, 4 runs (97 atoms): 904 to 1,131 s each on 16 vCPUs (AMD EPYC, Intel Xeon).", "r²SCAN+rVV10 elastic constants in VASP, 6 runs (97 to 102 atoms): 702 to 2,259 s each on 16 vCPUs (AMD EPYC, Intel Xeon).", "HSE06 levels in VASP, 4 runs (97 atoms): 181 to 256 s each on 16 vCPUs (AMD EPYC, Intel Xeon).", "r²SCAN+U levels in VASP, 4 runs (97 atoms): 125 to 202 s each on 4 vCPUs (AMD EPYC, Intel Xeon).", "r²SCAN+U optical spectrum in VASP, 4 runs (97 atoms): 487 to 784 s each on 16 vCPUs (AMD EPYC, Intel Xeon)."]}